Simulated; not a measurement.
{"formula": "DyRh3C", "space_group": "Pm-3m", "property": "Bader charges", "method": {"name": "r²SCAN, with Bader's analysis of the density", "program": "our DFT code", "known_error": "In our tests on ten compounds of lanthanides with 4f in the core, our DFT code's charge on the lanthanide was 0.03 to 0.08 e higher than VASP's, and no other element's differed by more."}, "notes": ["A Bader charge is not an oxidation state: in a salt it's usually smaller, and in an alloy it also counts how the atoms share the space.", "Our own script averages the atoms' charges, and gives any maximum of the density on a bond between two like atoms of a non-metal or metalloid to those atoms.", "Electrons between the atoms, as in an electride, count as an atom's unless the density has a maximum there.", "The remaining notes are on the crystal's structure and ground state.", "Dy is calculated as trivalent, with its 4f electrons held in the core, so their moment and levels are left out. Its PAW file is pslibrary's, regenerated with an added f projector that was set by agreement with VASP."], "values": {"mean_charges_e": {"Dy": 1.63, "Rh": -0.28, "C": -0.79}, "mean_basin_volumes_Å3": {"Dy": 14.2, "Rh": 16.4, "C": 7.7}}, "structure": {"cell": {"a": 4.143}, "sites": [["Dy", "1a", 0, 0, 0], ["Rh", "3c", 0, 0.5, 0.5], ["C", "1b", 0.5, 0.5, 0.5]], "relaxed_in": "r²SCAN", "starting_structure": "a calculated one from the Materials Project"}, "ground_state": {"method": "r²SCAN", "program": "our DFT code", "energy_above_hull_meV_per_atom": 17, "magnetic_order_without_4f_moments": "none"}, "run_times": {"this_property": ["Our DFT code, r²SCAN single point with Bader charges (5 atoms, 1,372 k-points): 11 s on 4 vCPUs (AMD EPYC)."]}}